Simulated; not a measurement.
{"formula": "InAl3P4", "space_group": "P-43m", "property": "a dopant's or impurity's charge states, levels and formation energy", "of": {"defect": "interstitial Ar"}, "series": ["Guests between the atoms in InAl3P4 (P-43m)", "Ar between the atoms in different crystals"], "results": {"r²SCAN": {"method": {"name": "r²SCAN supercell at one k-point, searched from several starting structures in PBEsol, corrected for its size, and set against HSE06's band edges, with the energies of the states that are stable or nearly so from a larger supercell of 96 atoms", "program": "VASP 6.6.1 for the supercells and the alignment of the band edges, and our DFT code for the host's permittivities, gap in HSE06 and competing phases, with our own scripts for the search, the relaxations and the size correction", "known_error": "As it's run here, against 10 measured levels of interstitials (all in Si or Ge), this method was 0.08 eV off on average, or 7% of the gap (18% at worst), where guessing mid-gap is 27% off. Any that it didn't find in the gap (2) count as at its edge. That passed our mark. The tests of the method as it's run here weren't blind: the calculation, and our rules for which values count, were refined after results on those cases had been seen, though nothing was fitted to them. Formation energies were checked only for 8 interstitial 3d metals in Si, and were 0.43 eV (16%) from measured ones on average, and mostly too low.", "formation_energies": "They are VASP's, all lowered by 0.03 eV, which is our DFT code's difference from it on single points at a charge of 0, each with its own elements. That is because VASP's PAW files here are lighter."}, "values": {"host_band_gap_in_HSE06_eV": 2.4, "stable_charges": [2, 0], "transition_levels": [{"charges": "+2/0", "above_valence_band_eV": 0.76, "below_conduction_band_eV": 1.64}], "formation_energy_with_fermi_level_at_valence_band_top_eV": {"+2": 3.61, "+1": 4.6, "0": 5.12}, "formation_energy_with_fermi_level_in_mid_gap_eV": 5.12, "growth_for_these_energies": {"favours_the_defect": "most", "chemical_potentials_from_elements_at_0_K_eV": {"Ar": 0.0}, "in_equilibrium_with": ["elemental Ar"]}, "capture_of_a_carrier": {"charge_before": 2, "captures": "electron", "zero_phonon_line_eV": 1.41, "relaxation_energy_eV": 0.8, "mean_phonon_energy_meV": 21, "huang_rhys_factor": 37.5, "classical_barrier_to_nonradiative_capture_eV": 0.11, "emission_peak_if_radiative_eV": 0.61, "emission_width_at_300_K_eV": 0.49}}, "bader_charges": {"method": "Bader's partition of r²SCAN's density in our DFT code, on VASP's structures and spins, in units of e. They are usually much smaller than formal charges.", "by_the_cell's_charge": {"+2": {"guest": -0.11, "nearest_neighbours": [{"element": "In", "count": 1, "mean_charge": 0.98, "in_the_perfect_crystal": 0.95}, {"element": "Al", "count": 2, "mean_charge": 2.17, "in_the_perfect_crystal": 2.2}, {"element": "P", "count": 1, "mean_charge": -1.13, "in_the_perfect_crystal": -1.89}]}, "0": {"guest": -0.22, "nearest_neighbours": [{"element": "In", "count": 1, "mean_charge": 0.96, "in_the_perfect_crystal": 0.95}, {"element": "Al", "count": 3, "mean_charge": 2.17, "in_the_perfect_crystal": 2.2}, {"element": "P", "count": 6, "mean_charge": -1.85, "in_the_perfect_crystal": -1.89}]}}}, "second_code": {"method": "Our DFT code repeated the stable states in r²SCAN as single points on VASP's structures and spins, with its own PAW files and its own energies of the elements. It then searched each for a lower electronic state, with the spin free and the atoms held. The structures, the band edges, any change in a larger supercell and any hydrogen-like estimate are taken from the first calculation, so those aren't checked.", "levels_above_valence_band": {"(+2/0)": {"VASP_eV": 0.76, "dft_eV": 0.76, "difference_as_percent_of_the_gap": 0.1}}, "formation_energy_from_the_elements_in_mid_gap": {"VASP_eV": 5.15, "dft_eV": 5.12, "difference_as_percent": -0.5}, "search_by_charge": {"+2": "It found no state more than 0.05 eV lower.", "0": "It found no state more than 0.05 eV lower."}}, "g0w0": {"method": "Our DFT code ran G₀W₀ from r²SCAN, without spin–orbit coupling, on the host's own cell, with a k-mesh of 3×3×3, and on the defect's closed shells, with the supercell's 48 sites and one k-point. A closed shell's quasiparticle gives the level with the atoms held, and our own code corrects that for the cell's size, taking its charge as a point. VASP's energy of the relaxation that follows is added where an electron leaves, and subtracted where one arrives. A level that takes several electrons at once is the mean of its steps. These levels weren't converged in the cell's size or checked against measurements, and a d or f level can depend strongly on the functional from which G₀W₀ starts.", "host's_gap_eV": 2.68, "levels": {"(+2/0)": {"r²SCAN's_level_as_percent_of_HSE06's_gap": 32, "no_value_in_G₀W₀": "Some of the charge went to a band."}}}}, "HSE06": {"method": {"name": "HSE06 supercell at one k-point, with the atoms relaxed from where r²SCAN left them after a search in PBEsol, and corrected for its size, with r²SCAN's changes of energy in a larger supercell of 96 atoms", "program": "Our DFT code, after the semilocal runs in VASP 6.6.1, with our own scripts for the search, the relaxations and the size correction", "known_error": "As it's run here, against 9 measured levels of interstitials (all in Si or Ge), this method was 0.13 eV off on average, or 12% of the gap (28% at worst), where guessing mid-gap is 26% off. Any that it didn't find in the gap (2) count as at its edge. That missed our pass mark, since it lacked over a fifth of the levels. It gave no value for 1 more. The tests of the method as it's run here weren't blind: the calculation, and our rules for which values count, were refined after results on those cases had been seen, though nothing was fitted to them."}, "values": {"host_band_gap_eV": 2.4, "stable_charges": [2, 0], "transition_levels": [{"charges": "+2/0", "above_valence_band_eV": 0.74, "below_conduction_band_eV": 1.66}]}}, "DD-RSH-CAM": {"method": {"name": "DD-RSH-CAM supercell at one k-point, with the atoms relaxed from where r²SCAN left them after a search in PBEsol, and corrected for its size, with r²SCAN's changes of energy in a larger supercell of 96 atoms", "program": "Our DFT code, after the semilocal runs in VASP 6.6.1, with our own scripts for the search, the relaxations and the size correction", "known_error": "As it's run here, against 9 measured levels of interstitials (all in Si or Ge), this method was 0.23 eV off on average, or 20% of the gap (54% at worst), and mostly too high, where guessing mid-gap is 26% off. Any that it didn't find in the gap (2) count as at its edge. That missed our pass mark, since it lacked over a fifth of the levels. It gave no value for 1 more. The tests of the method as it's run here weren't blind: the calculation, and our rules for which values count, were refined after results on those cases had been seen, though nothing was fitted to them."}, "values": {"host_band_gap_eV": 2.55, "stable_charges": [2, 0], "transition_levels": [{"charges": "+2/0", "above_valence_band_eV": 0.83, "below_conduction_band_eV": 1.72}]}}}, "agreement": "The functionals r²SCAN, HSE06 and DD-RSH-CAM agree that this defect can turn positive (a donor level), and that it is stable at a charge of +2 and 0. A level counts here however deep it is, and needn't dope the crystal. The one level that can be compared is (+2/0): r²SCAN, HSE06 and DD-RSH-CAM put it 32%, 31% and 33% of the way up their gaps, and differ by 2% of the gap. These results aren't independent: the hybrids start from r²SCAN's structures and spins, or from each other's, and try no other charge, and r²SCAN takes HSE06's band edges.", "formation_energy_from_the_elements_in_mid_gap": {"about": "The guest comes from its element at 0 K, and any atom that it replaces returns to its own, so no compound limits their chemical potentials. The Fermi level is in the middle of HSE06's gap, and each method has its own lowest charge there. The elements have r²SCAN's structures and magnetic orders in each method, but for weak moments and moves worth under 0.05 eV, and any change that r²SCAN found in a larger supercell is added in each. Unless it's noted otherwise, the r²SCAN and rev-vdW-DF2 values are VASP's, shifted by our DFT code's difference from it on single points in r²SCAN. The HSE06 value comes from the same code and supercells as its levels, with no dispersion forces. The rev-vdW-DF2 value comes from single points in VASP on r²SCAN's structures and spins, at each charge within 0.5 eV of the lowest in r²SCAN. HSE06's and rev-vdW-DF2's formation energies haven't been checked against measurements.", "r²SCAN": {"program": "VASP, shifted towards our DFT code", "charge": 0, "energy_eV": 5.12}, "HSE06": {"program": "our DFT code", "charge": 0, "energy_eV": 5.13, "by_charge_with_fermi_level_at_valence_band_top_eV": {"+2": 3.66, "0": 5.13}}, "rev-vdW-DF2": {"program": "VASP, shifted towards our DFT code", "charge": 0, "energy_eV": 4.69}, "agreement": {"on_the_sign": "they agree", "spread_eV": 0.44, "spread_as_percent_of_the_mean_size": 9}}, "explaining_quantities": {"about": "These are for the first supercell, and the charges that came out stable, except those whose energy is only an estimate. Each functional relaxes from the last one's structure, and stops once it's predicted to gain under 8 meV more (16 in r²SCAN, after its first step), so distances may be a few hundredths of an Å off its own minimum, or still the last one's. One k-point can split bonds that should be equal, by as much as 6% for a soft centre in a narrow gap, and so a splitting of that size doesn't show a real distortion. A guest's move off its site may be false too. Orbitals are Kohn–Sham ones at the supercell's one k-point, which misses the band edges, and count from that functional's own valence-band top with no correction for the cell's charge, so they aren't transition levels. The nearest atoms needn't all be bonded.", "host_band_edges_on_r²SCAN's_structure_with_the_mean_potentials_aligned": {"r²SCAN": {"valence_band_top_eV": 0.0, "conduction_band_bottom_eV": 2.06}, "HSE06": {"valence_band_top_eV": -0.28, "conduction_band_bottom_eV": 2.12}}, "host_static_permittivity_in_r²SCAN_principal_values": [10.2, 10.2, 10.2], "r²SCAN": {"moments_and_shares": "within VASP's atomic spheres", "by_charge": {"+2": {"nearest_atoms_Å": {"Al": [2.48, 2.95], "P": [2.73, 3.04]}, "largest_move_of_a_host_atom_Å": 1.55, "the_cell's_moment_μB": 0, "highest_filled_orbital": {"eV": -0.33, "percent_on_the_guest": 1}, "lowest_empty_orbital": {"eV": 1.73, "percent_on_the_guest": 4}}, "0": {"nearest_atoms_Å": {"Al": [2.55, 2.55, 2.55], "In": [2.67], "P": [2.86, 2.87, 2.87, 2.92, 2.93, 2.93]}, "largest_move_of_a_host_atom_Å": 0.27, "the_cell's_moment_μB": 0, "highest_filled_orbital": {"eV": -0.4, "percent_on_the_guest": 5}, "lowest_empty_orbital": {"eV": 2.39, "percent_on_the_guest": 1}}}}, "HSE06": {"moments_and_shares": "Hirshfeld's and Voronoi's, in our DFT code", "by_charge": {"+2": {"nearest_atoms_Å": {"Al": [2.47, 2.95], "P": [2.71, 3.02]}, "largest_move_of_a_host_atom_Å": 1.54, "the_cell's_moment_μB": 0, "highest_filled_orbital": {"eV": -0.38, "percent_on_the_guest": 1}, "lowest_empty_orbital": {"eV": 2.22, "percent_on_the_guest": 3}}, "0": {"nearest_atoms_Å": {"Al": [2.55, 2.56, 2.56], "In": [2.7], "P": [2.84, 2.84, 2.85, 2.9, 2.91, 2.91]}, "largest_move_of_a_host_atom_Å": 0.29, "the_cell's_moment_μB": 0, "highest_filled_orbital": {"eV": -0.44, "percent_on_the_guest": 3}, "lowest_empty_orbital": {"eV": 2.76, "percent_on_the_guest": 1}}}}, "DD-RSH-CAM": {"moments_and_shares": "Hirshfeld's and Voronoi's, in our DFT code", "by_charge": {"+2": {"nearest_atoms_Å": {"Al": [2.47, 2.95], "P": [2.71, 3.02]}, "largest_move_of_a_host_atom_Å": 1.54, "the_cell's_moment_μB": 0, "highest_filled_orbital": {"eV": -0.37, "percent_on_the_guest": 1}, "lowest_empty_orbital": {"eV": 2.38, "percent_on_the_guest": 3}}, "0": {"nearest_atoms_Å": {"Al": [2.55, 2.56, 2.56], "In": [2.69], "P": [2.84, 2.84, 2.85, 2.9, 2.9, 2.9]}, "largest_move_of_a_host_atom_Å": 0.29, "the_cell's_moment_μB": 0, "highest_filled_orbital": {"eV": -0.45, "percent_on_the_guest": 2}, "lowest_empty_orbital": {"eV": 2.92, "percent_on_the_guest": 1}}}}}, "structure": {"host": {"relaxed_in": "r²SCAN", "relaxed_by": "our DFT code", "cell": {"a": 5.579}, "sites": [["In", "1a", 0, 0, 0], ["Al", "3c", 0, 0.5, 0.5], ["P", "4e", 0.261, 0.261, 0.261]], "starting_structure": "an ordered model of a disordered alloy, made by putting other elements into a structure from the Materials Project or the Crystallography Open Database and relaxing it with the learned potential PET-OMat"}, "defect_in_r²SCAN": {"supercell_vectors_Å": [[-5.579, -5.579, 5.579], [-5.579, 5.579, 5.579], [-5.579, 0.0, -11.159]], "the_16_nearest_atoms_from_the_guest_by_charge_Å": {"+2": [["Al", 1.32, -1.84, 1.01], ["P", -1.84, 0.49, -1.96], ["Al", -2.43, 1.65, 0.26], ["P", 2.31, 0.05, 1.97], ["In", 0.55, 1.65, -2.62], ["P", -0.71, -2.69, 1.84], ["P", -0.86, 2.89, 1.67], ["In", 0.61, 1.48, 3.19], ["Al", -2.18, -1.68, -2.39], ["P", 2.21, -2.75, -0.92], ["P", 2.05, 2.89, -0.94], ["P", -3.37, 0.04, 1.72], ["Al", 3.46, 1.48, 0.42], ["Al", -2.07, -1.33, 3.26], ["P", 2.12, 0.05, -3.73], ["Al", 0.65, 4.25, 0.43]], "0": [["Al", -1.49, 1.48, -1.45], ["Al", 1.45, 1.48, 1.49], ["Al", -1.48, -1.45, 1.48], ["In", 1.54, -1.55, -1.54], ["P", -0.07, 2.86, 0.07], ["P", -0.06, 0.05, 2.86], ["P", -2.87, 0.05, 0.05], ["P", -0.07, 0.04, -2.92], ["P", 2.93, 0.05, 0.08], ["P", -0.05, -2.93, 0.06], ["P", -2.63, 2.63, 2.62], ["Al", 1.36, 1.4, -4.2], ["Al", 4.21, 1.4, -1.35], ["Al", -1.41, -4.2, -1.39], ["Al", 1.39, -4.2, 1.41], ["Al", -1.42, -1.39, -4.2]]}}}, "notes": {"on all the methods": ["Where this defect is positive, the Ar atom itself probably stays neutral, and the carriers lie mostly on the host's atoms, so those levels aren't Ar's own. It wasn't tested whether the same distortion would hold them without the Ar, and no barrier to it was calculated.", "Charges from +2 to −2 were calculated, in a supercell of 48 atoms whose images lie 9.7 Å apart. There, at one mean-value k-point, away from Γ, VASP relaxed 91 defect structures with PBEsol, and then, with r²SCAN, the best at each charge that the defect held. A relaxation stops, often at its first step in the second functional, once it is predicted to gain under 4 meV more in the first or 8 meV in the second (16 after its first step), and that gain is counted. One that runs out of steps may have up to 50 meV left. The size correction (after Kumagai and Oba) uses a static permittivity of 10.2. Of the structures in PBEsol, 60 began from random places, at charges of +2, +1 and 0, and one of these came to no usable end. An earlier best structure at each such charge was also relaxed further in PBEsol, towards a tolerance of 0.2 meV. Where PBEsol left other forms near the best there, the lowest few were relaxed in r²SCAN too. Last, three in PBEsol began from the best structure of a nearby charge. That stage, with its finds carried to nearby charges, lowered the first supercell's own state by 0.12 eV at +2 and 0.87 eV at +1. Since the first supercell's size can decide between close structures, one more of them, at a charge of +2, was relaxed in r²SCAN in a larger one too. No clearly lower state came of that.", "At a charge of 0 at least one starting structure didn't settle, or moved atoms too far out for this cell, and is left out.", "Only its likeliest places and some random ones were calculated, so a lower one may have been missed.", "A guest that takes a host atom's site, and leaves that atom between the others, can count as this defect too, but the search often misses such forms. The values aren't compared with those of the two as separate defects, which may cost less.", "Only the nearest neighbours are listed, so longer bonds may be left out.", "Every value leaves out spin–orbit coupling, which in r²SCAN narrows the host's gap by 0.04 eV (2%).", "The host was relaxed with its symmetry kept. On a coarser k-mesh that both codes took, VASP's gap with the supercell's PAW files differs from our DFT code's in HSE06 by +0.001 eV (+0.1%), and in DD-RSH-CAM by +0.004 eV (+0.1%).", "DD-RSH-CAM's share of exact exchange comes from the electronic permittivity in r²SCAN, and wasn't made self-consistent. Fitted to the screening in the random-phase approximation on r²SCAN's bands, its inverse range is 1.23 Å⁻¹.", "The search can still miss a lower structure. In 91 settled defects of a random sample, twelve further random starting structures at each charge that they held lowered the least energy at some Fermi level by over 0.1 eV in 11, in r²SCAN's first supercell. The median of those falls was 0.4 eV (17% of the gap), and the largest 1.9 eV. Counting unstable charges too, 27 of 424 states fell by over 0.1 eV. This record's search had one more round than was tested there, and how often that still misses a structure wasn't measured.", "At a charge of +2, the search's last stage replaced its earlier state, for a gain of under 0.5 eV. That earlier state could still be the lower in a larger supercell or a hybrid.", "To scale any error here, 0.1 eV is 4.2% of this crystal's gap in HSE06. The tests and other runs of ours that the methods' notes cite mostly used earlier builds of the programs."], "on r²SCAN": ["Aligned by the mean electrostatic potential, HSE06's valence-band top lies 0.28 eV below r²SCAN's, and its conduction-band bottom 0.06 eV above r²SCAN's, whose gap is 2.06 eV with the supercell's settings. Unless it is said below, a deep level stays put while those edges move, so its depth changes by that edge's shift.", "With r²SCAN, VASP also relaxed the states that are stable or nearly so in a larger supercell, of 96 atoms whose images lie 13.7 Å apart, and corrected them likewise. That changed their energies by −0.22 eV at +2, +0.01 eV at +1 and +0.02 eV at 0. The results include those changes, while the structures are the first cell's. Any other charge takes the change of the nearest one that was repeated. Counting from the valence-band top, the first cell alone gave (+2/0) at 0.63 eV. A still larger cell might move (+2/0) by up to as much again, either way.", "The level (+2/0) takes more than one electron at once (negative U), and there the charge +1 lies 0.24 eV higher.", "At a charge of 0, it has 3 Al at 2.55 Å, 1 In at 2.67 Å and 6 P at 2.86 to 2.93 Å. At a charge of +2, it has 2 Al at 2.48 to 2.95 Å, 1 P at 2.73 Å and 1 In at 3.14 Å, and one P atom has moved 1.6 Å away from it, and two P have formed a bond of 2.28 Å.", "At a charge of +2 the defect can capture an electron from the conduction-band bottom, which frees 1.41 eV. The atoms then move, by 5.6 amu^½ Å in mass-weighted distance, and give 0.80 eV to phonons, so the emission peaks at 0.61 eV. That relaxation includes its change of −0.11 eV from the first supercell to the larger one in r²SCAN, since that cell changed the two charges' energies unequally. By the forces that set off that motion, the phonons' mean energy is 21 meV, and so the Huang–Rhys factor is 38. That makes the band 0.31 eV wide at half its height in the cold, and 0.49 eV at 300 K. The two states' parabolas cross 0.11 eV up, which is the classical barrier to capture without light. Any error in HSE06's gap passes into these energies. This capture is at the level (+2/+1), 0.99 eV above the valence-band top and 1.41 eV below the conduction-band bottom. That isn't among the levels above, since the state at a charge of +1 misses being stable by 0.24 eV where it comes nearest. In that state, with one unpaired electron and 66% of the atoms' spin on one P, it has 1 Al at 2.37 Å and 1 P at 2.62 Å, and one P atom has moved 1.3 Å away from it. Stiff modes rule the phonons' mean energy, so the Huang–Rhys factor is a lower bound. In our tests of an earlier version of this method in GaN, emission peaks were 0.15 to 0.9 eV too low, or 4 to 26% of its gap.", "HSE06 often makes so wide a gap too narrow, by a few tenths of an eV or, in the widest, by over 2 eV, so levels may lie further from one edge or both than is given, and one just inside the true gap may be missed. The edges' error also passes into the formation energies of charged states, and of those with a shallow or localised carrier.", "The chemical potentials rest on energies at 0 K in r²SCAN, by our DFT code, of the elements, the host and any competing phases, each relaxed within its symmetry and searched for lower magnetic states in small cells. Those phases were picked from lists of known and predicted crystals by earlier calculations and learned potentials' estimates, so one may have been missed. Unmeasured cells that seem to be only the host with a little of the guest weren't counted."], "on HSE06": ["Our DFT code then relaxed the perfect cell and three of the defect's structures in HSE06, on the same lattice. The perfect cell's atoms moved by up to 0.01 Å, which gained 0.00 eV, and the defect's structures were given the same moves beforehand. The valence-band top and the gap of 2.40 eV are HSE06's by our DFT code for the crystal's own cell, whose atoms were relaxed likewise, but on a k-mesh and with its symmetry kept. That hardly changed the gap.", "At each structure's end our DFT code searched for a lower electronic state, with the net spin free. The atoms were held in that search, so it can miss a state that is lower only once they have moved. For the states that count it found none more than 0.03 eV lower.", "With r²SCAN, VASP also relaxed the states that are stable or nearly so in a larger supercell, of 96 atoms whose images lie 13.7 Å apart, and corrected them likewise. That changed their energies by −0.22 eV at +2, +0.01 eV at +1 and +0.02 eV at 0. HSE06 wasn't run in that cell, and its energies at those charges are given the same changes. A still larger cell might move a level by up to as much again, either way. Any other charge takes the change of the nearest one that was repeated.", "As the Fermi level rises through the gap, the defect's charge goes from +2 to 0. (+2/0) lies 0.74 eV above the valence-band top and 1.66 eV below the conduction-band bottom. It takes more than one electron at once (negative U), and there the charge +1 lies 0.30 eV higher. No negative state was found to be stable in the gap.", "Counting from the valence-band top, the study from r²SCAN's energies, in the same gap, has (+2/0) at 0.76 eV.", "At a charge of 0, it has 3 Al at 2.56 Å, 1 In at 2.70 Å and 6 P at 2.84 to 2.91 Å. At a charge of +2, it has 2 Al at 2.47 to 2.95 Å, 1 P at 2.71 Å and 1 In at 3.12 Å, and one P atom has moved 1.5 Å away from it, and two P have formed a bond of 2.27 Å.", "The defect's own relaxation in HSE06 gained 0.02 eV at +2, 0.01 eV at +1 and 0.01 eV at 0.", "The following capture's numbers are only for information, and aren't settled, since one of its two states isn't counted as stable. At a charge of +2 the defect can capture an electron from the conduction-band bottom, which frees 1.36 eV. The atoms then move, by 5.8 amu^½ Å in mass-weighted distance, and give 0.82 eV to phonons, so the emission peaks at 0.55 eV. That relaxation includes its change of −0.11 eV from the first supercell to the larger one in r²SCAN, since that cell changed the two charges' energies unequally. By the forces that set off that motion, the phonons' mean energy is 21 meV, and so the Huang–Rhys factor is 38. That makes the band 0.31 eV wide at half its height in the cold, and 0.50 eV at 300 K. The two states' parabolas cross 0.09 eV up, which is the classical barrier to capture without light. Any error in HSE06's gap passes into these energies. This capture is at the level (+2/+1), 1.04 eV above the valence-band top and 1.36 eV below the conduction-band bottom. That isn't among the levels above, since the state at a charge of +1 misses being stable by 0.30 eV where it comes nearest. In that state, with one unpaired electron and 56% of the atoms' spin on one P, it has 1 Al at 2.36 Å and 1 P at 2.61 Å, and one P atom has moved 1.3 Å away from it.", "HSE06 often makes so wide a gap too narrow, by a few tenths of an eV or, in the widest, by over 2 eV, so levels may lie further from one edge or both than is given, and one just inside the true gap may be missed."], "on DD-RSH-CAM": ["Our DFT code then relaxed the perfect cell and three of the defect's structures in DD-RSH-CAM, on the same lattice. The perfect cell's atoms hardly moved. The valence-band top and the gap of 2.55 eV are DD-RSH-CAM's by our DFT code for the crystal's own cell, whose atoms were relaxed likewise, but on a k-mesh and with its symmetry kept. That hardly changed the gap. DD-RSH-CAM's share of exact exchange falls from 100% at short range to 13% at long range, which is the inverse of the crystal's electronic permittivity, and is half way between at 0.4 Å.", "At each structure's end our DFT code searched for a lower electronic state, with the net spin free. The atoms were held in that search, so it can miss a state that is lower only once they have moved. For the states that count it found none more than 0.03 eV lower.", "With r²SCAN, VASP also relaxed the states that are stable or nearly so in a larger supercell, of 96 atoms whose images lie 13.7 Å apart, and corrected them likewise. That changed their energies by −0.22 eV at +2, +0.01 eV at +1 and +0.02 eV at 0. DD-RSH-CAM wasn't run in that cell, and its energies at those charges are given the same changes. A still larger cell might move a level by up to as much again, either way. Any other charge takes the change of the nearest one that was repeated.", "As the Fermi level rises through the gap, the defect's charge goes from +2 to 0. (+2/0) lies 0.83 eV above the valence-band top and 1.72 eV below the conduction-band bottom. It takes more than one electron at once (negative U), and there the charge +1 lies 0.31 eV higher. No negative state was found to be stable in the gap.", "Counting from the valence-band top, the study from r²SCAN's energies, in HSE06's gap of 2.4 eV, has (+2/0) at 0.76 eV. That puts (+2/0) 1.64 eV below HSE06's conduction-band bottom.", "At a charge of 0, it has 3 Al at 2.56 Å, 1 In at 2.69 Å and 6 P at 2.84 to 2.90 Å. At a charge of +2, it has 2 Al at 2.47 to 2.95 Å, 1 P at 2.71 Å and 1 In at 3.11 Å, and one P atom has moved 1.5 Å away from it, and two P have formed a bond of 2.27 Å.", "The defect's own relaxation in DD-RSH-CAM gained 0.02 eV at +2, 0.01 eV at +1 and 0.01 eV at 0.", "The following capture's numbers are only for information, and aren't settled, since one of its two states isn't counted as stable. At a charge of +2 the defect can capture an electron from the conduction-band bottom, which frees 1.42 eV. Its luminescence isn't settled, since a carrier has a wide orbital, which in so small a cell gains too much by exchange with itself, so these numbers are only for information. The atoms then move, by 5.8 amu^½ Å in mass-weighted distance, and give 0.91 eV to phonons, so the emission peaks at 0.51 eV. By the forces that set off that motion, the phonons' mean energy is 21 meV, and so the Huang–Rhys factor is 43. That makes the band 0.33 eV wide at half its height in the cold, and 0.52 eV at 300 K. The two states' parabolas cross 0.07 eV up, which is the classical barrier to capture without light. Any error in DD-RSH-CAM's gap passes into these energies. This capture is at the level (+2/+1), 1.13 eV above the valence-band top and 1.42 eV below the conduction-band bottom. That isn't among the levels above, since the state at a charge of +1 misses being stable by 0.31 eV where it comes nearest. In that state, with one unpaired electron and 56% of the atoms' spin on one P, it has 1 Al at 2.36 Å and 1 P at 2.62 Å, and one P atom has moved 1.3 Å away from it."]}, "run_times": ["HSE06 single point, with a search for lower states, in our DFT code, 2 runs (48 to 49 atoms): 66 to 91 s each on 8 vCPUs (AMD EPYC).", "HSE06 relaxation, with a search for lower states, in our DFT code, 4 runs (48 to 49 atoms): 46 to 264 s each on 8 vCPUs (AMD EPYC, Intel Xeon).", "HSE06 band edges of the host in our DFT code (8 atoms): 6 s on 16 vCPUs (AMD EPYC).", "HSE06 relaxation of the host's own cell in our DFT code (8 atoms): 13 s on 8 vCPUs (AMD EPYC).", "HSE06 band edges of the host in our DFT code (8 atoms): 20 s on 8 vCPUs (Intel Xeon).", "DD-RSH-CAM single point, with a search for lower states, in our DFT code, 2 runs (48 to 49 atoms): 91 to 147 s each on 8 vCPUs (AMD EPYC, Intel Xeon).", "DD-RSH-CAM relaxation, with a search for lower states, in our DFT code, 4 runs (48 to 49 atoms): 46 to 317 s each on 8 vCPUs (AMD EPYC, Intel Xeon).", "DD-RSH-CAM band edges of the host in our DFT code (8 atoms): 7 s on 16 vCPUs (AMD EPYC).", "DD-RSH-CAM relaxation of the host's own cell in our DFT code (8 atoms): 36 s on 8 vCPUs (Intel Xeon).", "DD-RSH-CAM band edges of the host in our DFT code (8 atoms): 10 s on 8 vCPUs (AMD EPYC).", "HSE06 single point of a reference in our DFT code (1 atoms): 5 s on 8 vCPUs (AMD EPYC).", "r²SCAN single point, with a search for lower states, in our DFT code, 3 runs (48 to 49 atoms): 21 to 26 s each on 8 vCPUs (AMD EPYC).", "r²SCAN single point of a reference in our DFT code (1 atoms): 5 s on 8 vCPUs (AMD EPYC).", "G₀W₀ of the host in our DFT code (8 atoms): 8 s on 16 vCPUs (Intel Xeon).", "G₀W₀ of a doped supercell in our DFT code, 2 runs (49 atoms): 45 to 46 s each on 16 vCPUs (Intel Xeon)."]}